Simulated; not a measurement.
{"formula": "Na2CePuS4", "space_group": "P2/m", "property": "a calculation that gave no result", "of": {"calculation": "an absorption spectrum", "settings": {"gap": "HSE06", "wavelength": 589, "thickness": 500}}, "method": {"name": "an absorption spectrum, for the crystal as relaxed in r²SCAN", "program": "dft"}, "notes": ["The remaining notes are on the crystal's structure and ground state.", "r²SCAN leaves the 4f electron of trivalent Ce at the Fermi level, which can make an insulator a metal. A partly filled 4f shell has several states in r²SCAN, and a calculation can end in one that is up to 0.1 eV per atom above the lowest.", "A partly filled 5f shell has several states in r²SCAN, and a calculation can end in one that is up to 0.1 eV per atom above the lowest, with another gap and another ranking of the magnetic orders.", "Beside the open 4f shell of trivalent Ce, Eu or Yb, the gap in r²SCAN usually opens at the 4f levels, and was 4 to 8 times too narrow in our tests on five oxides.", "r²SCAN can choose the wrong magnetic order, or give one to a crystal that really has none."], "caution": "The crystal's structure or ground state is in some doubt; see the notes after the results.", "structure": {"cell": {"a": 7.01, "b": 4.123, "c": 7.172, "beta": 109.87}, "sites": [["Na", "1a", 0, 0, 0], ["Na", "1f", 0, 0.5, 0.5], ["Ce", "1e", 0.5, 0.5, 0], ["Pu", "1g", 0.5, 0, 0.5], ["S", "2m", 0.2659, 0, 0.7519], ["S", "2n", 0.2685, 0.5, 0.2599]], "relaxed_in": "r²SCAN", "starting_structure": "a calculated one from the Alexandria database"}, "ground_state": {"method": "r²SCAN", "program": "dft", "energy_above_hull_meV_per_atom": 1, "magnetic_order": "antiferromagnetic"}, "notes_on_the_results": {"notes": ["The electrons settled in another state when the spectrum was calculated.", "The remaining notes are on the crystal's structure and ground state.", "The ground state's moments on plutonium are the spins alone, without the orbital moments that spin–orbit coupling brings. The real moments on plutonium, and their order, may be quite different, or they may vanish."]}, "run_times": {"this_calculation": ["r²SCAN single point with independent-particle optics (16 atoms, 120 k-points, 1 k-point for the optics, 69 empty bands, spin-polarised): 8.9 min on 16 vCPUs (Intel Xeon)."]}}